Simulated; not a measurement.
{"subject": "Segregation of Mo to the coincidence interface of W(001) with TiN(001)", "series": ["Guests at the coincidence interface of W(001) with TiN(001), in which the guest changes", "Mo at the interfaces of W (bcc), in which the other material or the faces that meet changes"], "method": "Plane-wave PAW r²SCAN, at a cutoff of 510 eV, with no spin–orbit coupling, zero-point energy or entropy. The periodic cell has 143 sites and one guest for every 0.80 nm² of the interface, 9.0 Å from its images. Its size is fixed, and its second interface, whose atoms are held, is 14.6 Å away across the W. The learned potential PET-MAD proposed forms at the interface from 30 starts. r²SCAN relaxed 8 of those forms, mostly the likeliest to be lowest. The perfect crystal, in a cell of 128 sites, was searched likewise. The starts had the guest both on sites and in holes, and an atom that it replaces goes to the perfect crystal. The interface has more symmetry than the whole cell, so some of the forms that were relaxed may be near copies. Only the lowest of any that match is listed. A guest beside a vacancy wasn't tried, and a large one may lie lower there. Nor was it tried on the sites of the TiN or inside that, where it may lie lower. Relaxations ran to 0.015 eV/Å, looser than the program's default, on 5 k-points with a Gaussian smearing of 0.25 eV. Each energy is a single point on 30 k-points, at a smearing of 0.15 eV, with a search for lower electronic states, extrapolated to no smearing. In those the program solves a few k-points and interpolates to the rest, which isn't its default, and the search's trials take a coarser mesh. The other cells' meshes are about as dense. The other methods are such single points on r²SCAN's lowest structures, scaled to their own volume of W: PBEsol (480 eV, lengths × 0.9952) and RPBE (480 eV, lengths × 1.0091). Neighbours are an element's atoms up to 1.25 times as far as its nearest. A segregation energy is a form's energy less that of the guest's lowest form in the perfect crystal, so a negative one means that the interface binds it. Whether the guest would dissolve or precipitate isn't tested.", "known_errors": "In our tests on 6 cases at interfaces, twice the area moved the lowest segregation energy by 0.04 eV on average (8% of the mean size, and at most 0.11 eV), and the change in the work of separation by 0.07 eV on average (8% of the mean size, and at most 0.18 eV). Harder searches on other potentials found a form over 0.05 eV lower, in the bulk or at the interface, in none of 20 random cases, and on the faces in 4 of 20. None of those tests had a compound wire or SiO2. ", "lab_check": "Too few measurements could be compared to pass or fail our segregation energies at interfaces. Against the only one, a loosely measured enthalpy at Al's interface with Al₂O₃, r²SCAN bound the guest too weakly, by 57% of the measured size.", "clean_interface": {"method": "r²SCAN", "surface_cells_of_wire_and_partner": [8, 9], "angle_between_their_shortest_lattice_vectors_deg": 45.0, "wire_strain_percent": 0, "partner_principal_strains_percent": [-0.2, -0.2], "wire_thickness_A": 14.6, "partner_thickness_A": 8.7, "wire_atoms_in_a_full_layer": 8, "wire_atoms_added_at_the_interface": -1, "wires_outer_layers": [{"atoms": 7, "spacing_from_the_partners_first_layer_A": 2.14}], "pairs_across_the_interface": {"W-N": {"shortest_A": 2.17, "within_2.8_A": {"pairs_per_nm2": 8.7, "mean_A": 2.23}}, "W-Ti": {"shortest_A": 2.57, "within_3.86_A": {"pairs_per_nm2": 39.8, "mean_A": 3.21}}}, "work_of_separation_J_m2": 2.54, "parted_face": "The faces keep the interface's own arrangement or number of atoms, so they aren't both perfect.", "work_of_adhesion_against_a_perfect_face_J_m2": 2.47, "work_of_parting_one_layer_within_the_wire_J_m2": 5.62, "found_by": "learned potentials' searches over translations and the number of the wire's atoms, with the lowest forms relaxed in r²SCAN. The orientation and termination were chosen, and the interface was kept sharp."}, "in_the_perfect_crystal": [{"form": "in place of W", "r²SCAN": {"site_without_the_guest": {"neighbours": "14 W at a mean 2.92 Å", "Voronoi_volume_A3": 15.9}, "guest_to_neighbours_A": {"W": [2.74, 2.74, 2.74, 2.74, 2.74, 2.74, 2.74, 2.74, 3.17, 3.17, 3.17, 3.17, 3.17, 3.17]}, "guest_Voronoi_volume_A3": 15.9, "largest_move_of_the_host_A": 0.0, "guest_Bader_charge_e": 0.16, "guest_Hirshfeld_moment_muB": 0.0}, "PBEsol": {"guest_Hirshfeld_moment_muB": 0.0}, "RPBE": {"guest_Hirshfeld_moment_muB": 0.0}}], "at_the_interface": [{"form": "in place of W, 1.1 Å from the plane", "r²SCAN": {"site_without_the_guest": {"neighbours": "1 N at a mean 2.17 Å, 7 W at a mean 2.87 Å and 3 Ti at a mean 2.94 Å", "Voronoi_volume_A3": 16.2}, "guest_to_neighbours_A": {"N": [2.2], "W": [2.53, 2.53, 2.9, 2.9, 3.05, 3.05, 3.13], "Ti": [2.55, 3.13, 3.13]}, "guest_Voronoi_volume_A3": 16.3, "largest_move_of_the_host_A": 0.04, "guest_Bader_charge_e": 0.13, "guest_Hirshfeld_moment_muB": 0.0, "segregation_energy_eV": -0.41}, "PBEsol": {"guest_Hirshfeld_moment_muB": 0.0}, "RPBE": {"guest_Hirshfeld_moment_muB": 0.0}}, {"form": "in place of W, 1.1 Å from the plane (the tightest site)", "r²SCAN": {"site_without_the_guest": {"neighbours": "2 N at a mean 2.65 Å, 8 W at a mean 2.92 Å and 2 Ti at a mean 2.65 Å", "Voronoi_volume_A3": 15.7}, "guest_to_neighbours_A": {"N": [2.41, 2.89], "Ti": [2.59, 2.66], "W": [2.6, 2.72, 2.78, 2.79, 3.06, 3.11, 3.17, 3.2]}, "guest_Voronoi_volume_A3": 15.7, "largest_move_of_the_host_A": 0.03, "guest_Bader_charge_e": 0.1, "guest_Hirshfeld_moment_muB": 0.0, "segregation_energy_eV": -0.35}}, {"form": "in place of W, 1.1 Å from the plane", "r²SCAN": {"site_without_the_guest": {"neighbours": "1 N at a mean 2.18 Å, 7 W at a mean 2.90 Å and 2 Ti at a mean 2.78 Å", "Voronoi_volume_A3": 16.4}, "guest_to_neighbours_A": {"N": [2.2], "W": [2.57, 2.6, 2.78, 2.87, 3.12, 3.16, 3.19], "Ti": [2.6, 2.94]}, "guest_Voronoi_volume_A3": 16.4, "largest_move_of_the_host_A": 0.03, "guest_Bader_charge_e": 0.11, "guest_Hirshfeld_moment_muB": 0.0, "segregation_energy_eV": -0.34}}, {"form": "in place of W, 1.1 Å from the plane", "r²SCAN": {"site_without_the_guest": {"neighbours": "1 N at a mean 2.17 Å, 6 W at a mean 2.84 Å and 4 Ti at a mean 3.06 Å", "Voronoi_volume_A3": 16.9}, "guest_to_neighbours_A": {"N": [2.19], "W": [2.64, 2.65, 2.68, 2.68, 3.09, 3.3], "Ti": [2.93, 3.06, 3.06, 3.18]}, "guest_Voronoi_volume_A3": 16.9, "largest_move_of_the_host_A": 0.02, "guest_Bader_charge_e": 0.16, "guest_Hirshfeld_moment_muB": 0.0, "segregation_energy_eV": -0.32}}, {"form": "in place of W, 2.6 Å from the plane (the roomiest site)", "r²SCAN": {"site_without_the_guest": {"neighbours": "12 W at a mean 2.91 Å", "Voronoi_volume_A3": 17.5}, "guest_to_neighbours_A": {"W": [2.6, 2.61, 2.74, 2.76, 2.76, 2.77, 2.78, 3.13, 3.16, 3.17, 3.2, 3.2]}, "guest_Voronoi_volume_A3": 17.5, "largest_move_of_the_host_A": 0.02, "guest_Bader_charge_e": 0.18, "guest_Hirshfeld_moment_muB": 0.0, "segregation_energy_eV": -0.08}}], "lowest_form": {"segregation_energy_eV": {"r²SCAN": -0.41, "PBEsol": -0.36, "RPBE": -0.37}, "agreement": "The methods agree on the sign. In r²SCAN, PBEsol and RPBE the interface binds the guest. They span 0.05 eV, or 12% of the largest."}, "cohesion": {"method": "The cell is parted between its two materials by 13 Å of vacuum, with a dipole correction, and relaxed. The change in the work of separation is the guest's energy on the faces less that in its lowest form at the interface (Rice and Wang's measure), so a positive one strengthens it and a negative one embrittles it. This is ideal brittle parting, with no plasticity, and it matters only as far as the guest gathers there. r²SCAN relaxed 5 of the potential's forms on the faces. The two materials stay joined at the cell's second interface.", "lab_check": "This sort missed its lab check, of the sign of a guest's effect on adhesion. With the guest in the lowest form that counted on either face, r²SCAN (in some cases r²SCAN+rVV10) had the right sign in 12 of 13 cases where it lowers a measured adhesion, and in 6 of 11 where it raises one (3 of 11 before we found values on oxides' faces unsound, and stopped counting them). With the guest kept on the wire's face those were 9 of 13 and 9 of 11. Most of the measurements are loose, and a bare face can be far more reactive than a real one.", "with_the_guest_on_the_face_of_the_wire": {"form": "added, in the outermost plane of the face of W", "r²SCAN": {"guest_to_neighbours_A": {"W": [2.48, 2.71, 2.71, 2.83, 2.83, 2.9, 3.1]}, "largest_move_of_the_host_A": 0.23, "guest_Bader_charge_e": 0.03, "guest_Hirshfeld_moment_muB": 0.0, "change_in_work_function_eV": 0.17, "segregation_energy_eV": -0.79}, "PBEsol": {"guest_Hirshfeld_moment_muB": 0.0}, "RPBE": {"guest_Hirshfeld_moment_muB": 0.0}, "change_in_work_of_separation_eV_per_guest": {"r²SCAN": -0.38, "PBEsol": -0.3, "RPBE": -0.29}, "at_this_coverage": {"r²SCAN": {"J_m2": -0.08, "percent_of_the_clean_work": -3.0}}, "agreement": "The methods agree on the sign. In r²SCAN, PBEsol and RPBE it lowers the work of separation of the interface. They span 0.09 eV, or 24% of the largest."}, "with_the_guest_on_the_face_of_the_other_material": {"form": "added, 1.8 Å beyond the outermost plane of the face of TiN", "r²SCAN": {"guest_to_neighbours_A": {"N": [1.9]}, "largest_move_of_the_host_A": 0.13, "guest_Bader_charge_e": -0.12, "guest_Hirshfeld_moment_muB": 1.77, "change_in_work_function_eV": 0.04, "segregation_energy_eV": 4.09}, "PBEsol": {"guest_Hirshfeld_moment_muB": 0.92}, "RPBE": {"guest_Hirshfeld_moment_muB": 1.31}, "change_in_work_of_separation_eV_per_guest": {"r²SCAN": 4.49, "PBEsol": 4.86, "RPBE": 4.45}, "at_this_coverage": {"r²SCAN": {"J_m2": 0.9, "percent_of_the_clean_work": 35.3}}, "agreement": "The methods agree on the sign. In r²SCAN, PBEsol and RPBE it raises the work of this parting, which isn't the easiest. They span 0.41 eV, or 8% of the largest."}}, "structure": {"about": "The lowest form at the interface, relaxed in r²SCAN, in Å, from the guest outwards. The interface is normal to z.", "cell": [[6.338, 6.338, 0.0], [-6.338, 6.338, 0.0], [-0.325, -0.159, 23.253]], "atoms": "Mo 0.00 0.00 0.00; N 0.89 0.00 2.01; W 1.25 -1.56 -1.55; W 1.25 1.56 -1.55; Ti -1.24 0.00 2.23; W -1.95 -1.56 -1.47; W -1.95 1.56 -1.47; W -0.40 3.03 0.03; W -0.40 -3.03 0.03; Ti 0.96 -2.07 2.14; Ti 0.96 2.07 2.14; W -0.35 0.00 -3.11; N -1.13 2.18 2.12; N -1.13 -2.18 2.12; W -3.53 0.00 -0.01; Ti 3.03 0.00 2.03; N -3.29 0.00 2.14; W 2.75 2.96 0.01; W 2.75 -2.97 0.01; W 2.83 0.00 -3.10; N 3.01 2.16 2.02; N 3.01 -2.16 2.02; Ti 0.93 0.00 4.19; N -1.17 0.00 4.26; W -0.36 -3.17 -3.08; W -0.36 3.17 -3.08; Ti -3.24 -2.05 2.24; Ti -3.24 2.04 2.24; W -3.53 0.00 -3.10; N 0.94 -2.10 4.24; N 0.94 2.10 4.24; Ti -1.14 -2.15 4.23; Ti -1.14 2.15 4.24; W 4.39 -1.58 -1.48; W 4.39 1.58 -1.48; N 0.96 4.26 2.29; N 0.96 -4.26 2.28; Ti -1.25 4.29 2.14; Ti -1.25 -4.30 2.15; W 1.22 4.74 -1.45; W 1.24 -1.59 -4.69; W 1.22 -4.74 -1.46; W 1.24 1.59 -4.69; N 3.04 0.00 4.14; W 2.82 3.17 -3.10; W 2.82 -3.17 -3.10; W -1.94 1.58 -4.66; W -1.94 -1.59 -4.66; Ti -3.29 0.00 4.31; Ti 3.04 -2.12 4.19; N 5.20 0.00 2.06; Ti 3.04 2.11 4.20; Ti -5.35 0.00 2.26; N -3.29 2.12 4.30; N -3.29 -2.12 4.30; W 5.88 0.00 0.00; Ti 0.91 -4.19 4.24; Ti 0.91 4.19 4.25; N -1.19 -4.23 4.27; N -1.19 4.23 4.28; W -0.35 0.00 -6.26; N 0.94 0.00 6.33; Ti -1.16 -0.01 6.36; W 4.41 -1.59 -4.68; W 4.41 1.59 -4.68; Ti 5.16 0.00 4.25; W 5.99 0.00 -3.10; W 1.23 4.75 -4.64; W 1.23 -4.75 -4.65; N -1.18 2.12 6.37; N -1.19 -2.12 6.38; Ti 0.94 2.16 6.40; Ti 0.94 -2.15 6.42; W 2.82 0.00 -6.26; N -5.40 0.00 4.33; W -0.35 3.17 -6.25; Ti 3.03 -0.01 6.32; W -0.35 -3.17 -6.25; W -3.52 0.00 -6.25; N -3.29 0.00 6.40; N 3.05 2.11 6.35; N 3.06 -2.11 6.36; Ti -3.32 2.15 6.41; Ti -3.32 -2.13 6.43; W 2.82 3.17 -6.26; W 2.82 -3.17 -6.26; N 0.94 -4.25 6.42; Ti -1.15 -4.20 6.42; N 0.94 4.24 6.44; Ti -1.15 4.22 6.44; W 1.24 1.58 -7.86; W 1.24 -1.58 -7.86; N 5.16 0.00 6.37; W -1.93 1.58 -7.84; W -1.92 -1.59 -7.84; Ti -5.41 -0.01 6.47; Ti 0.94 0.01 8.42; N -1.15 0.00 8.55; N 0.93 -2.07 8.32; W 5.99 0.00 -6.25; N 0.93 2.07 8.36; Ti -1.22 2.06 8.46; Ti -1.24 -2.07 8.49; Ti -3.22 0.06 8.45; N 3.02 0.00 8.52; W 4.40 -1.59 -7.84; W 4.40 1.59 -7.84; W 1.24 4.75 -7.81; W 1.24 -4.75 -7.82; Ti 3.09 2.06 8.46; Ti 3.12 -2.07 8.50; N -3.32 2.18 8.55; W -0.33 0.00 -9.43; N -3.33 -2.18 8.57; N -1.15 -4.16 8.55; N -1.14 4.16 8.58; Ti 0.94 4.25 8.59; Ti 0.93 -4.30 8.58; Ti 5.08 0.07 8.42; W 2.81 0.00 -9.43; W -0.35 3.15 -9.41; W -0.35 -3.16 -9.42; W -3.50 0.00 -9.39; W 2.84 3.15 -9.41; W 2.83 -3.16 -9.42; N -5.41 -0.03 8.81; W -0.71 -0.15 10.68; W 2.56 -0.15 10.68; W 5.98 0.00 -9.39; W -0.63 3.19 10.73; W -0.69 -3.46 10.69; W 1.25 1.59 -11.08; W 1.24 -1.59 -11.08; W -1.91 -1.58 -11.03; W -1.91 1.58 -11.05; W 2.48 3.20 10.71; W 2.53 -3.46 10.68; W -4.07 -0.21 10.82; W 1.24 4.73 -10.90; W 4.39 -1.58 -11.04; W 1.24 -4.72 -10.96; W 4.40 1.58 -11.05; W 5.90 -0.23 10.81"}, "run_times": ["relaxations with the learned potential PET-MAD, which propose the guest's sites, 3 runs (128 to 143 atoms): 83 to 208 s each on 16 vCPUs (AMD EPYC, Intel Xeon).", "r²SCAN relaxation, 14 runs (128 to 143 atoms): 126 to 927 s each on 8 vCPUs (AMD EPYC, AMD EPYC 9755, Intel Xeon).", "r²SCAN single point, with a search for lower electronic states, in the DFT code, 10 runs (128 to 143 atoms): 486 to 2,210 s each on 16 vCPUs (AMD EPYC, Intel Xeon).", "PBEsol stresses of the perfect crystal, for its lattice, in the DFT code (1 atoms): 4 s on 16 vCPUs (AMD EPYC).", "PBEsol single point, with a search for lower electronic states, in the DFT code, 3 runs (128 to 143 atoms): 142 to 513 s each on 16 vCPUs (Intel Xeon).", "RPBE stresses of the perfect crystal, for its lattice, in the DFT code (1 atoms): 5 s on 16 vCPUs (AMD EPYC).", "RPBE single point, with a search for lower electronic states, in the DFT code, 2 runs (128 to 143 atoms): 310 to 553 s each on 16 vCPUs (AMD EPYC, Intel Xeon).", "RPBE single point, with a search for lower electronic states, in the DFT code, 6 runs (128 to 144 atoms): 15 to 52 s each on one H100.", "PBEsol single point, with a search for lower electronic states, in the DFT code, 5 runs (143 to 144 atoms): 30 to 63 s each on one H100.", "r²SCAN relaxation, 3 runs (143 to 144 atoms): 21 to 53 s each on one H100.", "r²SCAN relaxation, 5 runs (143 to 144 atoms): 395 to 1,189 s each on 16 vCPUs (AMD EPYC, Intel Xeon).", "r²SCAN single point, with a search for lower electronic states, in the DFT code, 5 runs (143 to 144 atoms): 68 to 124 s each on one H100."]}